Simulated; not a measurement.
{"formula": "Zr2MnFe3", "space_group": "P6_3/mmc", "property": "Bader charges", "method": {"name": "r²SCAN, with Bader's analysis of the density", "program": "our DFT code", "known_error": "In our tests on over 100 crystals, our DFT code's and VASP's mean charges of an element differed by 0.01 e in the median, and by about 0.3 e at most, in perchlorates, where our DFT code's match a calculation with all the electrons."}, "notes": ["A Bader charge is not an oxidation state: in a salt it's usually smaller, and in an alloy it also counts how the atoms share the space.", "Our own script averages the atoms' charges, and gives any maximum of the density on a bond between two like atoms of a non-metal or metalloid to those atoms.", "Electrons between the atoms, as in an electride, count as an atom's unless the density has a maximum there.", "The remaining notes are on the crystal's structure and ground state.", "r²SCAN puts the magnetic metals Cr, Fe and Co too low in energy beside many of their compounds, so one that has been made can seem unstable, most of all where that element is among its competing phases.", "r²SCAN can give a metal moments that are too large, or that the real one lacks, and can choose the wrong order."], "caution": "The crystal's structure or ground state is in some doubt; see the notes after the results.", "structure": {"cell": {"a": 5.009, "c": 8.428}, "sites": [["Zr", "4f", "1/3", "2/3", 0.064], ["Mn", "2a", 0, 0, 0], ["Fe", "6h", 0.8326, 0.6652, 0.25]], "relaxed_in": "r²SCAN", "starting_structure": "a calculated one from the Alexandria database"}, "values": {"mean_charges_e": {"Zr": 1.28, "Mn": -0.41, "Fe": -0.71}, "mean_basin_volumes_Å3": {"Zr": 14.9, "Mn": 15.0, "Fe": 15.6}}, "ground_state": {"method": "r²SCAN", "program": "our DFT code", "energy_above_hull_meV_per_atom": 23, "magnetic_order": "ferrimagnetic"}, "notes_on_the_results": {"notes": ["The remaining notes are on the crystal's structure and ground state.", "Another structure of this formula, one from the Materials Project in space group R-3m, lies 18 meV per atom below the crystal."]}, "run_times": {"this_property": ["Our DFT code, r²SCAN single point with Bader charges (12 atoms, 600 k-points, spin-polarised): 24 s on 16 vCPUs (AMD EPYC)."]}}